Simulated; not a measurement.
{"formula": "Sc4MgRh2Zn", "space_group": "R-3m", "property": "relaxed structure and formation energy", "method": {"name": "r²SCAN", "program": "dft", "known_error": "On alloys and other crystals with few anions or none in our tests, it missed measured formation enthalpies by 0.05 eV per atom and volumes by 1.5% on average. Its competing phases and elements may have used any of our builds. Put on one zero, their energies agreed within 0.13 meV per atom in nine of ten, but about one magnetic run in fifty ended in another state."}, "notes": ["A learned potential took the relaxation's first steps, and DFT finished it. No distortion of lower symmetry was looked for, except any that an order of spins or orbitals brings, so the crystal may be unstable against one.", "The hull is built from a list of measured and predicted phases of these elements, in the same method. Most of those were relaxed by a learned potential and then loosely by DFT, which in a few left the potential's cell as it was.", "In our tests the cohesive energies of 22 transition metals missed by 0.4 eV per atom on average, and a compound carries its elements' errors in proportion.", "The states at the Fermi level are averaged over about 0.1 eV.", "A label such as Sc1 counts that element's sites, in the structure's order.", "The formation energy is relative to hcp Sc (ferromagnetic in r²SCAN, unlike the real metal; the moments lower that metal by about 40 meV per Sc atom), hcp Mg, fcc Rh and hcp Zn.", "Our list of phases has no other structure of this formula, so none was compared."], "values": {"formation_energy_eV_per_atom": -0.594, "energy_above_hull_meV_per_atom": 57, "cohesive_energy_eV_per_atom": 4.37, "band_gap_eV": 0.0, "states_at_fermi_level_per_eV_per_atom": 0.63, "unenhanced_sommerfeld_coefficient_mJ_per_K2_per_mol_of_atoms": 1.47, "density_g_per_cm3": 5.43, "volume_Å3_per_atom": 18.16, "magnetic_order": "none", "dimensions_of_bonding": 3, "is_polar": false, "nearest_neighbours_Å": {"Sc–Zn": 2.79, "Sc–Rh": 2.82, "Sc–Mg": 2.89}, "neighbours": {"Sc1": "3 Zn at 2.84 Å, 4 Rh (1 at 2.87 and 3 at 2.91 Å), 1 Mg at 2.95 Å and 6 Sc (3 at 3.23 and 3 at 3.31 Å)", "Sc2": "1 Zn at 2.79 Å, 4 Rh (3 at 2.82 and 1 at 2.90 Å), 3 Mg at 2.89 Å and 6 Sc (3 at 3.31 and 3 at 3.41 Å)", "Mg": "8 Sc (6 at 2.89 and 2 at 2.95 Å) and 6 Rh at 3.28 Å", "Rh": "8 Sc at 2.82 to 2.91 Å and 3 Mg at 3.28 Å", "Zn": "8 Sc (2 at 2.79 and 6 at 2.84 Å) [cube]"}, "shortest_distances_of_other_pairs_Å": {"Rh–Zn": 3.35}, "lowest_mixture_of_other_formulas": [{"formula": "ScRh", "space_group": "Pm-3m", "share_of_atoms": 0.483, "formation_energy_eV_per_atom": -1.075, "structure_is_from": "the Materials Project"}, {"formula": "Sc2Zn", "space_group": "Pnma", "share_of_atoms": 0.25, "formation_energy_eV_per_atom": -0.295, "structure_is_from": "OQMD"}, {"formula": "ScMg3", "space_group": "P6_3/mmc", "share_of_atoms": 0.167, "formation_energy_eV_per_atom": -0.033, "structure_is_from": "the Materials Project"}, {"formula": "Sc6RhZn5", "space_group": "Cmmm", "share_of_atoms": 0.1, "formation_energy_eV_per_atom": -0.519, "structure_is_from": "Alexandria"}], "energy_above_that_mixture_meV_per_atom": 57}, "structure": {"cell": {"a": 4.675, "c": 23.025}, "sites": [["Sc", "6c", 0, 0, 0.1283], ["Sc", "6c", 0, 0, 0.3787], ["Mg", "3a", 0, 0, 0], ["Rh", "6c", 0, 0, 0.2527], ["Zn", "3b", 0, 0, 0.5]], "relaxed_in": "r²SCAN", "before_relaxation": {"source": "a calculated one from the Alexandria database", "space_group": "R-3m", "cell": {"a": 4.695, "c": 23.115}, "sites": [["Sc", "6c", 0, 0, 0.128], ["Sc", "6c", 0, 0, 0.3783], ["Mg", "3a", 0, 0, 0], ["Rh", "6c", 0, 0, 0.2529], ["Zn", "3b", 0, 0, 0.5]]}}, "notes_on_the_results": {"notes": ["No lower state came from starting with parallel or opposed spins."]}, "run_times": {"relaxation_and_ground_state": ["The learned potential PET-MAD, first guess at the structure, which DFT may not use (8 atoms): 13 s on 4 vCPUs (AMD EPYC).", "r²SCAN single point, 11 runs: from 8 s (8 atoms, 256 k-points, light settings) to 28 s (16 atoms, 128 k-points, spin-polarised, light settings) on 4 vCPUs (AMD EPYC), summing to 2.9 min.", "r²SCAN relaxation (8 atoms, 256 k-points, 4 steps): 15 s on 4 vCPUs (AMD EPYC).", "r²SCAN single point with band energies (8 atoms, 338 k-points, bands at 154 k-points): 22 s on 4 vCPUs (AMD EPYC).", "Together these used 15 vCPU-minutes."]}}